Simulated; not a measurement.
{"formula": "Ca3NbN3", "space_group": "Cmcm", "property": "electronic permittivity and Born charges", "method": {"name": "HSE06 perturbation theory, with the ions held, on the structure from r²SCAN", "program": "dft", "known_error": "In our tests of HSE06 on 19 crystals without moments, the electronic permittivity was typically 2% from the measured one, and at worst 35% too low."}, "notes": ["The indices and the reflectance, at normal incidence, hold well below the gap and above the vibrations, and the polarisability is by Clausius and Mossotti's relation. A single permittivity is a mean over directions, and the single index and the reflectance follow from the mean electronic permittivity. The principal indices are listed lowest first, and the birefringence is their spread.", "Tensors have x along a and y in the plane of a and b, and a Born tensor is that of the atom at its site's listed position, with a row for each direction of the field. An element's sites are numbered in the structure's order.", "The structure's stability wasn't tested in HSE06."], "caution": "Some of these results are doubtful; see the notes after them.", "structure": {"cell": {"a": 8.756, "b": 10.628, "c": 5.134}, "sites": [["Ca", "4c", 0, 0.107, 0.25], ["Ca", "8g", 0.2201, 0.3885, 0.25], ["Nb", "4c", 0, 0.6915, 0.25], ["N", "4c", 0, 0.8739, 0.25], ["N", "8g", 0.2033, 0.6175, 0.25]], "relaxed_in": "r²SCAN", "starting_structure": "a calculated one from the Open Quantum Materials Database"}, "values": {"electronic_permittivity": 8.35, "refractive_index": 2.89, "principal_refractive_indices": [2.33, 2.36, 3.746], "birefringence": 1.416, "reflectance_below_the_gap": 0.236, "electronic_polarisability_Å3_per_formula_unit": 20.2, "electronic_permittivity_tensor": [[5.57, 0, 0], [0, 5.43, 0], [0, 0, 14.0]], "born_charges_e": [{"site": "Ca1", "mean": 2.72, "tensor": [[2.89, 0, 0], [0, 2.34, 0], [0, 0, 2.94]]}, {"site": "Ca2", "mean": 2.3, "tensor": [[1.87, -0.58, 0], [-0.44, 2.15, 0], [0, 0, 2.88]]}, {"site": "Nb", "mean": -0.19, "tensor": [[2.9, 0, 0], [0, 1.97, 0], [0, 0, -5.45]]}, {"site": "N1", "mean": -2.4, "tensor": [[-2.31, 0, 0], [0, -4.01, 0], [0, 0, -0.9]]}, {"site": "N2", "mean": -2.36, "tensor": [[-3.61, 0.71, 0], [0.53, -2.3, 0], [0, 0, -1.18]]}]}, "ground_state": {"method": "r²SCAN", "program": "dft", "energy_above_hull_meV_per_atom": 5, "magnetic_order": "none"}, "notes_on_the_results": {"notes": ["Where the gap without exact exchange is narrow or closed, as it is here, HSE06's electronic permittivity can be far off.", "The remaining notes are on the crystal's structure and ground state.", "At its size, the gap in r²SCAN is typically 20 to 40% too narrow, by our tests, and can be under half the real one."]}, "run_times": {"this_property": ["HSE06 single point (14 atoms, 48 k-points): 18 s on 16 vCPUs (AMD EPYC).", "HSE06 DFPT permittivity and Born charges with their ground state (14 atoms, 48 k-points, 504-point k-mesh for the field's response in a reduced basis, 576-point k-mesh for the sum of the electric susceptibility, 12-point k-mesh for the exact exchange in that response): 25 min on 32 vCPUs (AMD EPYC).", "Together these used 13 vCPU-hours."]}}